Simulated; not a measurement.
{"formula": "Cs2Sr2SbP", "space_group": "P4mm", "property": "Mössbauer parameters", "of": {"nucleus": "121Sb"}, "method": {"name": "r²SCAN+rVV10", "program": "dft", "known_error": "In our tests its isomer shifts missed 16 measured ones by 0.5 mm/s on average, and its quadrupole couplings missed 83 measured ones of various elements, three of them Sb's, by 10% in the median."}, "notes": ["The parameters are for atoms at rest. Velocities are for the γ ray of 37.13 keV. The coupling is eQVzz, for the ground level's tabulated quadrupole moment Q of −543 mb (Stone, IAEA, INDC(NDS)-0833, 2021).", "The isomer shift is against InSb, from the density at the nucleus by a straight line that is fitted to the measured shifts of 16 sites. In our tests that line put InSb itself at +0.47 mm/s, and not at zero. How well it ranks similar crystals hasn't been tested.", "Spin–orbit coupling is left out, which can move the gradients at and beside Sb. In our tests it moved some heavy elements' by next to nothing, and Bi's in Bi₂Se₃ by over half.", "The remaining notes are on the crystal's structure and ground state.", "The gap in r²SCAN+rVV10 is typically 20 to 30% too narrow, by our tests."], "values": {"sites": {"Sb": {"isomer_shift_mm_per_s": 1.23, "quadrupole_coupling_mm_per_s": -2.54, "Vzz_1e21_V_per_m2": 5.79, "asymmetry": 0, "Vzz_axis": "along c (towards a neighbouring Cs)"}}}, "structure": {"cell": {"a": 5.487, "c": 8.48}, "sites": [["Cs", "1a", 0, 0, 0], ["Cs", "1b", 0.5, 0.5, 0.2481], ["Sr", "2c", 0.5, 0, 0.6466], ["Sb", "1a", 0, 0, 0.4327], ["P", "1b", 0.5, 0.5, 0.8105]], "relaxed_in": "r²SCAN+rVV10", "starting_structure": "a calculated one from the Open Quantum Materials Database"}, "ground_state": {"method": "r²SCAN+rVV10", "program": "dft", "energy_above_hull_meV_per_atom": 20, "magnetic_order": "none"}, "notes_on_the_results": {"notes": ["By Löwdin's projections, Sb's valence shell holds 1.51 s and 4.03 p electrons, of which the p orbital along the axis of Vzz holds 1.29 electrons, and the two across it 1.37 each on average. These counts move charge from anions to cations, so they compare only between sites with like neighbours, and to about 0.03 electron. In our tests an imbalance of under 0.2 electron followed the gradient poorly. In a few test crystals an s electron was worth about −19 mm/s of shift, and a p electron +1."]}, "run_times": {"this_property": ["r²SCAN+rVV10 single point with electric field gradients (6 atoms, 150 k-points): 20 s on 4 vCPUs (Intel Xeon).", "r²SCAN+rVV10 single point (6 atoms, 150 k-points): 31 s on 4 vCPUs (Intel Xeon).", "Together these used 3.4 vCPU-minutes."]}}